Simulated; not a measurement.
{"series": "Capture at the (0/-1) level of As on a cation's site, in several hosts", "what_changes": "the host", "about": "These values are gathered from the members' own records, and the series may have further members that aren't given here. A pair of members is compared in the methods that have both. The methods disagree on it if two put it in opposite orders, each by more than any stated margin, and it's otherwise too close to tell if one is within that margin. Signs are counted likewise. A percentage is null where the mean size is within the margin. Agreement between methods doesn't show that they're right.", "quantities": [{"quantity": "the level above the valence band, in eV", "methods_and_checks": ["DFT, in supercells of 120 to 224 sites, with the screened hybrid HSE06, r²SCAN with 1/ε∞ of exact exchange (DD-r²SCAN), the middle-range hybrid HISS and plain r²SCAN. Each has its own band edges and its own curves, along the line between the two charges' minima. A small v is a vacancy. HSE06's levels passed their lab check, missing 55 measured ones, mostly in Si, Ge and GaN, by 0.13 eV on average (10% of the gap), while HISS's and r²SCAN's failed it. HSE06's differences within a host missed by 0.14 eV, nearly their own mean size, its only three in oxides were about 0.4 eV too shallow, and no gate oxide or silicon nitride was checked."], "members": [{"member": "As_Ga in zinc-blende GaP", "note": "Its own record has further notes.", "HSE06": 2.14, "DD-r²SCAN": 2.12, "HISS": 2.37, "r²SCAN": 1.83}, {"member": "As_Ge in rutile GeO₂", "note": "0 is never the stable charge. It's outside the gap in r²SCAN.", "HSE06": 3.41, "DD-r²SCAN": 4.07, "HISS": 4.03, "r²SCAN": 2.56}, {"member": "As_Zr in monoclinic ZrO₂", "note": "0 is never the stable charge.", "HSE06": 1.82, "DD-r²SCAN": 2.2, "HISS": 2.29, "r²SCAN": 1.21}, {"member": "As_Al in wurtzite AlN", "note": "-1 is never the stable charge. Its own record has further notes.", "HSE06": 4.65, "DD-r²SCAN": 5.12, "HISS": 5.19, "r²SCAN": 3.99}, {"member": "As_Hf in monoclinic HfO₂", "note": "0 is never the stable charge.", "HSE06": 1.88, "DD-r²SCAN": 2.3, "HISS": 2.34}, {"member": "As_Si in α-quartz SiO₂", "note": "0 is never the stable charge. Its own record has further notes.", "HSE06": 4.34, "DD-r²SCAN": 6.19, "HISS": 5.07, "r²SCAN": 3.48}, {"member": "As_Al in α-Al₂O₃", "note": "Its own record has further notes.", "HSE06": 6.05, "DD-r²SCAN": 6.9, "HISS": 6.57, "r²SCAN": 5.23}]}, {"quantity": "the mean of the two charges' relaxation energies, in eV", "methods_and_checks": ["DFT, in supercells of 120 to 224 sites, with the screened hybrid HSE06, r²SCAN with 1/ε∞ of exact exchange (DD-r²SCAN), the middle-range hybrid HISS and plain r²SCAN. Each has its own band edges and its own curves, along the line between the two charges' minima. A small v is a vacancy. These missed their lab check: 20 in HSE06, mostly in GaN, were too large by 0.17 eV on average (53% of their mean), as an offset and not a factor, though changes within a host were good to 28%."], "members": [{"member": "As_Ga in zinc-blende GaP", "note": "Its own record has further notes. HSE06's, DD-r²SCAN's, HISS's and r²SCAN's rest on an extended curve.", "HSE06": 0.55, "DD-r²SCAN": 0.54, "HISS": 0.59}, {"member": "As_Ge in rutile GeO₂", "note": "0 is never the stable charge. HSE06's and r²SCAN's rest on an extended curve.", "HSE06": 1.09, "DD-r²SCAN": 1.19, "HISS": 1.31, "r²SCAN": 0.88}, {"member": "As_Zr in monoclinic ZrO₂", "note": "0 is never the stable charge.", "HSE06": 1.15, "DD-r²SCAN": 1.22, "HISS": 1.34, "r²SCAN": 0.95}, {"member": "As_Al in wurtzite AlN", "note": "-1 is never the stable charge. Its own record has further notes.", "HSE06": 1.51, "DD-r²SCAN": 1.65, "HISS": 1.72, "r²SCAN": 1.48}, {"member": "As_Hf in monoclinic HfO₂", "note": "0 is never the stable charge.", "HSE06": 1.11, "DD-r²SCAN": 1.18, "HISS": 1.26, "r²SCAN": 0.96}, {"member": "As_Si in α-quartz SiO₂", "note": "0 is never the stable charge. Its own record has further notes.", "HSE06": 1.7, "DD-r²SCAN": 1.87, "HISS": 1.85, "r²SCAN": 1.61}, {"member": "As_Al in α-Al₂O₃", "note": "Its own record has further notes.", "HSE06": 2.29, "DD-r²SCAN": 2.54, "HISS": 2.52, "r²SCAN": 2.16}]}, {"quantity": "the classical barrier to capturing an electron, in eV, where the level is in the gap and the curves give one under 2.5", "methods_and_checks": ["DFT, in supercells of 120 to 224 sites, with the screened hybrid HSE06, r²SCAN with 1/ε∞ of exact exchange (DD-r²SCAN), the middle-range hybrid HISS and plain r²SCAN. Each has its own band edges and its own curves, along the line between the two charges' minima. A small v is a vacancy. These missed their lab check: half of 16 in HSE06 were 0.12 to 2.3 eV where the measured activation energy is under 0.09, so a high one doesn't show that the real capture is slow."], "members": [{"member": "As_Ga in zinc-blende GaP", "note": "Its own record has further notes. HSE06's and r²SCAN's rest on an extended curve.", "HSE06": 0.08, "DD-r²SCAN": 0.04, "HISS": 0.07}, {"member": "As_Ge in rutile GeO₂", "note": "0 is never the stable charge.", "DD-r²SCAN": 0.01, "HISS": 0.02}, {"member": "As_Zr in monoclinic ZrO₂", "note": "0 is never the stable charge."}, {"member": "As_Al in wurtzite AlN", "note": "-1 is never the stable charge. Its own record has further notes. HSE06's, DD-r²SCAN's, HISS's and r²SCAN's rest on an extended curve.", "HSE06": 0.07, "DD-r²SCAN": 0.0, "HISS": 0.02, "r²SCAN": 0.08}, {"member": "As_Hf in monoclinic HfO₂", "note": "0 is never the stable charge."}, {"member": "As_Si in α-quartz SiO₂", "note": "0 is never the stable charge. Its own record has further notes."}, {"member": "As_Al in α-Al₂O₃", "note": "Its own record has further notes. DD-r²SCAN's rests on an extended curve.", "HSE06": 0.02, "DD-r²SCAN": 0.01, "HISS": 0.0, "r²SCAN": 0.02}]}, {"quantity": "the classical barrier to capturing a hole, in eV, where the level is in the gap and the curves give one under 2.5", "methods_and_checks": ["DFT, in supercells of 120 to 224 sites, with the screened hybrid HSE06, r²SCAN with 1/ε∞ of exact exchange (DD-r²SCAN), the middle-range hybrid HISS and plain r²SCAN. Each has its own band edges and its own curves, along the line between the two charges' minima. A small v is a vacancy. These missed their lab check: half of 16 in HSE06 were 0.12 to 2.3 eV where the measured activation energy is under 0.09, so a high one doesn't show that the real capture is slow."], "members": [{"member": "As_Ga in zinc-blende GaP", "note": "Its own record has further notes. HSE06's is not found, as the level stops moving."}, {"member": "As_Ge in rutile GeO₂", "note": "0 is never the stable charge."}, {"member": "As_Zr in monoclinic ZrO₂", "note": "0 is never the stable charge. r²SCAN's rests on an extended curve.", "r²SCAN": 0.05}, {"member": "As_Al in wurtzite AlN", "note": "-1 is never the stable charge. Its own record has further notes. HSE06's is over 2.5."}, {"member": "As_Hf in monoclinic HfO₂", "note": "0 is never the stable charge. HSE06's and r²SCAN's rest on an extended curve.", "r²SCAN": 0.05}, {"member": "As_Si in α-quartz SiO₂", "note": "0 is never the stable charge. Its own record has further notes."}, {"member": "As_Al in α-Al₂O₃", "note": "Its own record has further notes. HSE06's is not found, as the level stops moving."}]}]}